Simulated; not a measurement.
{"material": "A free film of brookite (Pbca) TiO2 with (100) faces, 6 layers of cations thick, at its crystal's own lattice, bare", "series": ["A free film of TiO2, about 1.5 nm thick, at its crystal's own lattice, bare. What changes is the phase and its face.", "A free film of brookite (Pbca) TiO2 with (100) faces, at its crystal's own lattice, bare. What changes is the thickness.", "A free film of brookite (Pbca) TiO2 with (100) faces, 6 layers of cations thick, bare. What changes is the strain.", "A free film of brookite (Pbca) TiO2 with (100) faces, 6 layers of cations thick, at its crystal's own lattice, with both faces ended alike. What changes is the ending."], "method": "Plane-wave PAW DFT in VASP 6.6.1, with static nuclei and a 600 eV cutoff, on a neutral periodic film of Ti12O24 with 14 Å of vacuum and a dipole correction. It was cut from the crystal's r²SCAN+rVV10 structure (indexed on a cell of 9.167, 5.441 and 5.123 Å at 90.0°, 90.0° and 90.0°), with a face of 5.123 × 5.441 Å at 90.0°. Energies are on a 2×2 k-mesh that is shifted off Γ. Levels are on a 2×2 one with Γ, which can miss a band's edge, and so are HSE06's energies, as differences from r²SCAN+rVV10's. One-shot HSE06 is HSE06's energy and levels on r²SCAN+rVV10's orbitals, without self-consistency. There is no vibrational energy, substrate or electrode. The learned potential PET-MAD, with an electrostatic term of ours, relaxed 318 arrangements of a face on 2 cuts between the layers of cations, with the inside held, and then 18 whole films. It also relaxed 1 start made from the forms that like films take at another thickness or strain, in a smaller cell or in a like compound. With steps from PET-MAD, r²SCAN+rVV10 relaxed 1 structure. No larger cell was searched, and no other phase unless this film or a like one fell into it. Every atom was free, with no symmetry. The other functionals' values are single points on that structure and on its crystal's. By our own marks, a film keeps its phase if at most a twentieth of its middle layers' bonds break, as few are new, and as vectors they lie within 0.35 Å of the crystal's on average. A bond that moves by over 1.2 Å counts as broken.", "known_errors": ["r²SCAN+rVV10's bare surface energies, as means over Wulff shapes, against 17 measured on oxides, nearly all by calorimetry on powders: 28% off on average (our mark is 25%), and 7 are too large in size; the changes between them are 79% off (mark 50%), and 37 of 49 go the right way. This missed our marks. The measurements disagree too: monoclinic ZrO2 has 3.45 J/m² by its heat of solution (Radha et al., 2009), and 1.93 by that of adsorbing water (Drazin and Castro, 2015).", "r²SCAN+rVV10's shifts of the outer atoms, against 18 from diffraction on TiO2, Al2O3, MgO and ZnO: 64% off on average (our mark is 40%), and 12 are too large in size; 16 of 18 have the right sign. This missed our marks.", "The crystals' ionisation energies in HSE06, one-shot or self-consistent, against 9 from photoemission on oxides and GaN: 7% off on average (our mark is 10%), and 3 are too large in size; the changes between them are 71% off (mark 50%), and 24 of 27 go the right way. This missed our marks.", "A search with twice the effort, from another seed, found a lower form, by over 0.02 J/m², in 0 of 40 bare films that keep their phase. The largest gain was 0.00 J/m², or 0% of their mean surface energy.", "The records give the forms so found, but a film with no such start may have missed as much.", "In PBEsol, Quantum ESPRESSO's energies for each area differ from VASP's by 1.1% on average, in 82 of our bare films.", "On average over the 83 of our bare TiO2 films that had both, one-shot HSE06 differs from self-consistent HSE06 by 1.2% in the energy for each area, -0.04 eV (-0.4%) in the ionisation energy and +0.40 eV (+10.1%) in the gap.", "All these functionals put the anatase, brookite and α-PbO₂-type crystals under rutile, but calorimetry has the first two 27 and 7 meV per cation over it (Ranade et al., 2002), so comparisons of TiO2's phases are biased against rutile."], "thickness_at_the_crystal's_density_nm": 1.38, "r²SCAN+rVV10_phase": "Of the 36 bonds that its middle has as cut, it has broken 0, and it has made 0 new. As vectors they lie 0.08 Å from the crystal's. The coordination there is 5.8. So it keeps its phase.", "energies": {"about": "The film's energy over that of its crystal, for the area of its two faces, so it's their mean.", "surface_energy_J_per_m2": {"r²SCAN+rVV10": 1.373, "r²SCAN": 1.153, "PBEsol": 1.009, "LDA": 1.21, "one-shot HSE06": 0.974, "HSE06": 0.983, "spread_as_percent_of_the_main_value": 29}, "the_compound's_usual_phase": "rutile (P4₂/mnm)", "the_film's_energy_over_that_phase's_crystal_meV_per_cation": {"r²SCAN+rVV10": 382.3, "r²SCAN": 305.6, "PBEsol": 250.6, "LDA": 319.1, "one-shot HSE06": 239.7, "HSE06": 243.5}, "its_own_crystal's_part_of_that_meV_per_cation": {"r²SCAN+rVV10": -15.8, "r²SCAN": -28.7, "PBEsol": -41.9, "LDA": -31.7, "one-shot HSE06": -42.7, "HSE06": -41.7}}, "r²SCAN+rVV10_stress": {"about": "The film's stress beyond its crystal's, as the mean of its two faces. It's positive where a face would shrink, and x is along the cell's first axis.", "surface_stress_N_per_m": {"xx": -4.38, "yy": -1.26, "xy": 0.0}}, "levels_eV": {"the_top's_vacuum_over_the_bottom's": {"r²SCAN+rVV10": 0.0, "r²SCAN": 0.0, "PBEsol": 0.0, "LDA": 0.0, "HSE06": 0.0}, "about_the_edges": "Against the vacuum beside each face. The film's own edges are its last filled and first empty levels, wherever in the film they lie. The crystal's edges are those of the bulk, placed by the mean potential at the middle layers' cations, so they leave out surface states and confinement.", "the_film's_own_edges": {"r²SCAN+rVV10": {"top": {"ionisation_energy": 8.1, "electron_affinity": 5.38}, "bottom": {"ionisation_energy": 8.1, "electron_affinity": 5.38}, "gap": 2.72}, "one-shot HSE06": {"top": {"ionisation_energy": 8.8, "electron_affinity": 4.53}, "bottom": {"ionisation_energy": 8.81, "electron_affinity": 4.54}, "gap": 4.27}, "HSE06": {"top": {"ionisation_energy": 8.87, "electron_affinity": 4.99}, "bottom": {"ionisation_energy": 8.87, "electron_affinity": 4.99}, "gap": 3.88}}, "the_crystal's_edges": {"r²SCAN+rVV10": {"top": {"ionisation_energy": 8.01, "electron_affinity": 5.29}, "bottom": {"ionisation_energy": 8.01, "electron_affinity": 5.3}, "gap": 2.72}, "one-shot HSE06": {"top": {"ionisation_energy": 8.72, "electron_affinity": 4.47}, "bottom": {"ionisation_energy": 8.72, "electron_affinity": 4.48}, "gap": 4.25}, "HSE06": {"top": {"ionisation_energy": 8.78, "electron_affinity": 4.92}, "bottom": {"ionisation_energy": 8.78, "electron_affinity": 4.92}, "gap": 3.86}}}, "r²SCAN+rVV10_structure": {"about": "Coordinations are Hoppe's effective ones, with their weighted bond lengths. An anion's charge is Bader's, with its hydrogens'. A face's anions are those down to 1.2 Å under its outer layer of cations.", "space_group_within_0.05_A": "P2_1/c", "its_cut_leaves_two_like_faces": true, "the_crystal": {"coordination": 5.8, "bond_A": 1.943, "bader_charge_e": 2.35, "anions": ["16 O on 3 cations at 1.96 Å, -1.18 e"]}, "layers_of_cations_from_the_top": {"coordination": [4.3, 5.9, 5.8, 5.8, 5.9, 4.3], "bond_A": [1.852, 1.941, 1.944, 1.944, 1.941, 1.852], "bader_charge_e": [2.24, 2.35, 2.35, 2.35, 2.35, 2.24]}, "spacings_between_them_A": [2.282, 2.219, 2.342, 2.219, 2.282], "their_changes_from_the_crystal's_percent": [-3.5, 0.0, -0.9, 0.0, -3.5], "each_face's_anions_and_any_foreign_ones_inside": {"top": ["2 O on 2 cations at 1.83 Å, -1.06 e", "4 O on 3 cations at 1.95 Å, -1.17 e"], "bottom": ["2 O on 2 cations at 1.83 Å, -1.06 e", "4 O on 3 cations at 1.95 Å, -1.17 e"]}, "cell_A": [[5.123, 0.0, 0.0], [0.0, 5.441, 0.0], [0.0, 0.0, 27.4]], "fractional_positions": {"O": "0.9468 0.8466 0.7437; 0.4467 0.6484 0.7437; 0.6708 0.1529 0.6661; 0.1708 0.3422 0.6661; 0.8059 0.6479 0.6654; 0.3059 0.8471 0.6654; 0.5338 0.3873 0.5898; 0.0338 0.1078 0.5898; 0.5339 0.8901 0.5765; 0.0338 0.6050 0.5765; 0.1828 0.8491 0.5030; 0.6828 0.6461 0.5030; 0.3134 0.3490 0.4970; 0.8134 0.1461 0.4970; 0.9623 0.3901 0.4235; 0.4623 0.1051 0.4235; 0.4624 0.6078 0.4102; 0.9624 0.8873 0.4102; 0.6903 0.1480 0.3346; 0.1903 0.3471 0.3346; 0.8255 0.6529 0.3339; 0.3255 0.8422 0.3339; 0.5494 0.3466 0.2563; 0.0494 0.1485 0.2563", "Ti": "0.6583 0.8584 0.7070; 0.1583 0.6366 0.7070; 0.3649 0.1141 0.6237; 0.8649 0.3810 0.6237; 0.3566 0.6023 0.5427; 0.8565 0.8928 0.5427; 0.6396 0.3928 0.4573; 0.1396 0.1023 0.4573; 0.1313 0.6141 0.3763; 0.6313 0.8810 0.3763; 0.3378 0.1366 0.2930; 0.8378 0.3585 0.2930"}}, "run_times": ["a crystal's r²SCAN+rVV10 relaxation in VASP, with steps from PET-MAD (24 atoms): 976 s on 16 vCPUs (Intel Xeon).", "a search of the faces with the learned potential PET-MAD, 2 runs (36 atoms): 219 to 414 s each on 16 vCPUs (AMD EPYC, Intel Xeon).", "a film's r²SCAN+rVV10 relaxation in VASP, with steps from PET-MAD (36 atoms): 1,456 s on 16 vCPUs (Intel Xeon).", "relaxations with the learned potential PET-MAD (36 atoms): 31 s on 8 vCPUs (AMD EPYC).", "a film's single points in VASP, in r²SCAN+rVV10, r²SCAN, PBEsol and the LDA, with Bader's charges by critic2 (36 atoms): 564 s on 16 vCPUs (Intel Xeon).", "a film's one-shot HSE06 single point in VASP, after one in r²SCAN+rVV10 (36 atoms): 364 s on 16 vCPUs (AMD EPYC).", "a film's HSE06 single point in VASP, after one in r²SCAN+rVV10 (36 atoms): 2,184 s on 32 vCPUs (AMD EPYC).", "a crystal's single points in VASP, in r²SCAN+rVV10, r²SCAN, PBEsol and the LDA, with Bader's charges by critic2, 2 runs (6 to 24 atoms): 170 to 459 s each on 8 vCPUs (AMD EPYC).", "a crystal's one-shot HSE06 single point in VASP, after one in r²SCAN+rVV10, 2 runs (24 atoms): 167 to 318 s each on 16 vCPUs (AMD EPYC).", "a crystal's HSE06 single point in VASP, after one in r²SCAN+rVV10, 3 runs (6 to 24 atoms): 2,179 to 6,388 s each on 32 vCPUs (AMD EPYC).", "a crystal's single points in VASP, in r²SCAN+rVV10, r²SCAN, PBEsol and the LDA, with Bader's charges by critic2 (24 atoms): 640 s on 16 vCPUs (AMD EPYC).", "a crystal's r²SCAN+rVV10 relaxation in VASP, with steps from PET-MAD (6 atoms): 218 s on 8 vCPUs (AMD EPYC).", "a crystal's one-shot HSE06 single point in VASP, after one in r²SCAN+rVV10 (6 atoms): 351 s on 8 vCPUs (AMD EPYC)."]}